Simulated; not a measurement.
{"material": "amorphous Si₃₇Al₃₅La₂₈ oxide", "nominal_atomic_percent": {"Al": 13.04, "La": 10.43, "O": 62.76, "Si": 13.78}, "how_its_cells_were_made": "The learned potential PET-MAD-S 1.6 cooled 6 melts of about 102 atoms (starting temperature 3900 to 4400 K) at 85 to 96 K/ps, with its pressure corrected to DFT's, to 45% of their starting temperature, and then to 300 K in a few ps. VASP, in r²SCAN+rVV10 without spin, then relaxed each glass's atoms and volume at 0 K. Springs kept the hot anions from pairing. So fast a quench leaves more disorder than a real glass has, and the composition may really crystallise or unmix.", "cell": "Number 1 of 6. One cell's values scatter about the glass's.", "atoms_in_the_cell": {"Al": 13, "La": 11, "O": 64, "Si": 14}, "structure": {"method": "A learned potential's quench, last relaxed in r²SCAN+rVV10 by our DFT code.", "cubic_cell_side_angstrom": 11.083, "positions_angstrom": {"Al": [[7.51, 7.27, 3.5], [6.82, 10.82, 7.14], [5.95, 9.57, 5.01], [2.01, 3.59, 1.96], [0.78, 7.21, 11.04], [8.27, 10.41, 3.82], [10.34, 6.05, 5.12], [7.92, 1.6, 9.58], [1.92, 10.43, 11.01], [4.74, 7.08, 4.69], [1.92, 0.56, 2.93], [8.68, 0.14, 0.67], [2.43, 2.75, 7.52]], "La": [[5.26, 1.36, 1.93], [0.43, 2.68, 10.08], [5.66, 5.79, 1.22], [9.84, 5.48, 1.94], [10.67, 10.3, 8.84], [5.67, 4.51, 8.3], [9.38, 2.59, 7.03], [5.37, 3.95, 4.47], [0.96, 2.81, 4.9], [8.04, 8.07, 10.58], [10.94, 9.12, 2.21]], "O": [[5.5, 3.7, 2.22], [2.26, 6.89, 5.95], [9.67, 1.57, 9.19], [0.38, 6.68, 3.89], [4.38, 8.31, 8.14], [9.7, 7.9, 8.81], [9.62, 4.18, 10.92], [10.97, 6.67, 6.91], [2.96, 1.51, 6.41], [2.66, 2.17, 2.74], [4.15, 8.28, 1.69], [0.3, 3.42, 1.44], [8.92, 6.63, 4.32], [7.63, 1.01, 3.33], [9.16, 3.05, 2.69], [4.82, 1.64, 4.41], [0.53, 6.2, 9.57], [3.23, 5.95, 8.2], [0.69, 2.78, 7.65], [1.42, 6.49, 1.48], [9.97, 10.03, 4.33], [8.77, 10.13, 2.03], [5.17, 10.97, 6.35], [2.58, 4.17, 6.36], [1.25, 0.49, 9.88], [2.54, 3.87, 0.33], [9.02, 10.15, 10.42], [0.56, 9.04, 6.02], [3.63, 10.02, 10.85], [0.21, 1.48, 3.06], [1.78, 8.19, 8.15], [7.7, 3.38, 9.16], [10.48, 4.37, 5.43], [7.43, 1.06, 7.99], [5.83, 8.07, 5.99], [4.91, 4.41, 10.44], [3.2, 7.46, 10.38], [7.46, 5.64, 10.46], [4.25, 1.87, 0.03], [7.54, 3.35, 4.83], [10.0, 1.32, 0.77], [4.43, 8.83, 4.25], [7.45, 10.49, 5.52], [0.95, 8.95, 10.81], [7.33, 1.1, 0.07], [5.21, 2.71, 6.74], [6.05, 6.34, 3.78], [9.58, 1.77, 4.95], [9.37, 5.21, 8.51], [7.07, 8.99, 3.67], [3.52, 10.69, 2.77], [10.18, 7.32, 0.65], [1.35, 11.06, 4.56], [6.46, 6.63, 8.13], [1.31, 10.78, 1.53], [5.7, 8.09, 10.83], [3.46, 6.38, 3.59], [10.69, 0.24, 6.68], [6.82, 9.32, 8.08], [4.58, 5.78, 6.0], [3.19, 3.11, 9.01], [1.74, 4.69, 3.28], [2.01, 8.38, 3.16], [7.77, 6.76, 1.82]], "Si": [[4.54, 1.39, 5.99], [10.42, 2.23, 1.99], [3.09, 5.65, 6.59], [3.16, 7.5, 8.76], [10.4, 6.5, 8.54], [8.4, 2.29, 3.99], [8.53, 4.62, 9.86], [1.14, 7.78, 6.71], [0.06, 10.5, 5.37], [1.87, 6.44, 3.11], [5.93, 8.04, 7.63], [3.76, 3.27, 10.54], [3.46, 9.08, 2.95], [4.22, 8.58, 0.08]]}}, "density": {"method": "The volume that VASP's r²SCAN+rVV10 gave after the learned potential's quench.", "known_error": "It was 4% from the measured density (root mean square) in 45 oxide glasses and dense films.", "g_per_cm3": 4.02}, "thermal_conductivity": {"method": "Calculated by the harmonic theory of Allen and Feldman, in r²SCAN+rVV10 without spin, by our plane-wave PAW DFT code. That relaxed the cell's atoms again at its volume, to 0.003 eV/Å, and found its force constants by perturbation theory, at 500 eV and Γ. They were interpolated to 4×4×4 wavevectors, with the long-ranged forces of the Born charges. A mode's diffusivity sums its couplings to the others by the heat flux, and we gave that sum's delta function a Gaussian's standard deviation of 1.3 meV, which is four spacings of the lower half of the modes. The modes have Bose–Einstein statistics, and the structure is frozen at every temperature. Anharmonicity, the long free paths of sound waves, any electrons' heat and a film's interfaces are left out.", "known_error": "It usually reads low, and it failed its check on films. For about 55 bulk oxide glasses at room temperature, it gave a median 0.8 of the measured value, and 0.65 to 1.1 for eight in ten. About a quarter of those were measured as diffusivities, which we multiplied by our own heat capacities. For 19 oxide and nitride films the median was 0.8 too, but that range was 0.5 to 1.6, and it predicted the changes between one laboratory's films no better than assuming none. In–Zn and In–Ga–Zn oxides read 0.45 to 0.75, and no oxide of Hf or Zr could be checked. Other temperatures are nearly unchecked, and the cold values can be much lower still, as Si₃N₄'s was at 100 K.", "at_300_k_w_per_m_k": 0.767, "along_x_y_and_z_at_300_k_w_per_m_k": [0.738, 0.727, 0.837], "by_temperature_w_per_m_k": {"100 K": 0.376, "150 K": 0.528, "200 K": 0.636, "250 K": 0.712, "300 K": 0.767, "400 K": 0.839, "500 K": 0.882, "600 K": 0.908}}, "dielectric_response": {"method": "Perturbation theory in r²SCAN+rVV10 by our DFT code, on a shifted 2×2×2 mesh, with the ions' part from the harmonic modes at Γ. One soft mode can dominate that part in a cell.", "known_error": "These weren't themselves checked against measurements. In 356 oxide cells both constants were a median 2% above those of a method in VASP, whose static constant erred by about 25% against measured oxides. That one was 1.6 to 1.8 times too high for five of nine films with much La or Zr, and only 0.4 to 0.6 of the four highest measured constants, those of Nb₂O₅, SrTa₂O₆, LaLuO₃ and a bismuth borate.", "electronic_dielectric_constant": 3.05, "static_dielectric_constant": 12.7, "mean_born_charges_e": {"Al": 2.74, "La": 3.93, "O": -1.94, "Si": 3.25}}, "run_times": ["r²SCAN+rVV10 relaxation, perturbation theory with a field and Allen–Feldman sums in our DFT code (102 atoms): 528 s on 16 vCPUs (AMD EPYC)."]}